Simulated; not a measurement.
{"material": "amorphous Hf₆₅Mg₂₇Sr₈ oxynitride with 6% N", "nominal_atomic_percent": {"Hf": 24.98, "Mg": 10.38, "N": 3.69, "O": 57.87, "Sr": 3.07}, "how_its_cells_were_made": "The learned potential PET-MAD-S 1.6 cooled 6 melts of about 102 atoms (starting temperature 4400 K) at 96 to 98 K/ps, with its pressure corrected to DFT's, to 45% of their starting temperature, and then to 300 K in a few ps. VASP, in r²SCAN+rVV10 without spin, then relaxed each glass's atoms and volume at 0 K. Springs kept the hot anions from pairing. So fast a quench leaves more disorder than a real glass has, and the composition may really crystallise or unmix.", "cell": "Number 3 of 6. One cell's values scatter about the glass's.", "atoms_in_the_cell": {"Hf": 26, "Mg": 10, "N": 4, "O": 59, "Sr": 3}, "structure": {"method": "A learned potential's quench, last relaxed in r²SCAN+rVV10 by our DFT code.", "cubic_cell_side_angstrom": 10.893, "positions_angstrom": {"Hf": [[0.11, 5.29, 1.84], [1.92, 2.49, 6.4], [0.72, 8.24, 7.24], [7.28, 4.47, 2.05], [7.59, 0.83, 9.36], [0.46, 5.14, 6.32], [0.6, 8.16, 0.27], [5.88, 9.55, 6.88], [8.28, 7.39, 1.59], [10.77, 1.46, 8.51], [2.9, 10.19, 0.88], [0.41, 10.87, 5.17], [10.01, 6.43, 9.28], [4.4, 10.2, 3.75], [4.98, 4.93, 6.52], [7.9, 3.76, 7.06], [6.72, 1.96, 4.23], [2.68, 10.57, 7.84], [0.29, 7.31, 3.99], [8.47, 6.84, 5.87], [3.6, 7.82, 9.12], [10.16, 3.08, 4.25], [7.88, 9.62, 4.07], [4.07, 2.31, 1.99], [5.8, 3.42, 10.03], [0.32, 1.49, 1.43]], "Mg": [[6.3, 9.6, 1.33], [3.37, 7.38, 5.9], [7.56, 1.42, 1.45], [9.16, 9.14, 8.79], [5.04, 1.9, 7.07], [5.8, 7.28, 4.3], [9.24, 10.16, 0.53], [2.63, 5.01, 4.02], [9.25, 3.62, 10.44], [8.47, 0.67, 6.44]], "N": [[2.65, 8.54, 7.43], [0.26, 8.35, 9.2], [1.24, 3.7, 4.97], [9.1, 7.83, 10.62]], "O": [[2.63, 8.13, 0.3], [6.12, 3.08, 5.97], [7.61, 10.28, 7.89], [6.66, 0.15, 5.5], [9.4, 1.02, 1.27], [7.35, 0.47, 3.12], [0.47, 5.81, 10.77], [8.33, 3.15, 3.17], [1.78, 6.4, 5.3], [4.62, 1.36, 3.89], [6.22, 4.92, 0.4], [6.12, 4.4, 8.31], [1.7, 6.2, 2.67], [3.67, 3.36, 6.97], [6.95, 5.55, 6.2], [8.38, 9.3, 2.09], [10.49, 7.41, 1.99], [10.45, 7.05, 5.94], [0.45, 10.3, 7.36], [2.38, 1.23, 1.42], [8.73, 7.43, 7.8], [4.71, 10.81, 1.56], [8.75, 2.11, 8.08], [5.96, 1.77, 8.76], [4.43, 5.9, 4.79], [6.92, 6.12, 3.0], [0.76, 3.6, 7.69], [5.42, 8.49, 8.55], [4.52, 0.07, 7.22], [0.12, 3.34, 2.17], [0.03, 2.49, 10.33], [9.39, 4.69, 6.09], [0.92, 8.98, 4.88], [7.58, 2.61, 10.71], [4.12, 6.37, 7.48], [0.07, 1.24, 3.59], [3.51, 4.03, 2.57], [7.25, 10.76, 0.11], [2.32, 0.57, 5.76], [0.78, 6.18, 8.03], [8.44, 2.36, 5.45], [2.89, 9.45, 2.8], [0.65, 10.13, 0.83], [10.76, 1.64, 6.32], [10.28, 5.31, 3.78], [8.97, 7.75, 4.04], [3.88, 6.05, 10.02], [8.82, 4.79, 8.9], [6.1, 2.73, 2.24], [5.96, 8.99, 3.23], [7.05, 8.29, 5.63], [8.95, 5.14, 1.1], [9.34, 10.31, 5.25], [9.61, 0.08, 9.51], [6.44, 7.72, 0.79], [1.9, 1.45, 8.43], [4.54, 8.88, 5.34], [4.13, 2.89, 10.88], [3.26, 10.03, 9.7]], "Sr": [[6.71, 6.65, 9.47], [4.19, 6.33, 1.44], [2.21, 4.22, 9.56]]}}, "density": {"method": "The volume that VASP's r²SCAN+rVV10 gave after the learned potential's quench.", "known_error": "It was 4% from the measured density (root mean square) in 45 oxide glasses and dense films.", "g_per_cm3": 7.9}, "thermal_conductivity": {"method": "Calculated by the harmonic theory of Allen and Feldman, in r²SCAN+rVV10 without spin, by our plane-wave PAW DFT code. That relaxed the cell's atoms again at its volume, to 0.003 eV/Å, and found its force constants by perturbation theory, at 500 eV and Γ. They were interpolated to 4×4×4 wavevectors, with the long-ranged forces of the Born charges. A mode's diffusivity sums its couplings to the others by the heat flux, and we gave that sum's delta function a Gaussian's standard deviation of 1.1 meV, which is four spacings of the lower half of the modes. The modes have Bose–Einstein statistics, and the structure is frozen at every temperature. Anharmonicity, the long free paths of sound waves, any electrons' heat and a film's interfaces are left out.", "known_error": "It usually reads low, and it failed its check on films. For about 55 bulk oxide glasses at room temperature, it gave a median 0.8 of the measured value, and 0.65 to 1.1 for eight in ten. About a quarter of those were measured as diffusivities, which we multiplied by our own heat capacities. For 19 oxide and nitride films the median was 0.8 too, but that range was 0.5 to 1.6, and it predicted the changes between one laboratory's films no better than assuming none. In–Zn and In–Ga–Zn oxides read 0.45 to 0.75, and no oxide of Hf or Zr could be checked. Other temperatures are nearly unchecked, and the cold values can be much lower still, as Si₃N₄'s was at 100 K.", "at_300_k_w_per_m_k": 0.808, "along_x_y_and_z_at_300_k_w_per_m_k": [0.757, 0.854, 0.814], "by_temperature_w_per_m_k": {"100 K": 0.4, "150 K": 0.552, "200 K": 0.667, "250 K": 0.749, "300 K": 0.808, "400 K": 0.882, "500 K": 0.923, "600 K": 0.947}}, "dielectric_response": {"method": "Perturbation theory in r²SCAN+rVV10 by our DFT code, on a shifted 2×2×2 mesh, with the ions' part from the harmonic modes at Γ. One soft mode can dominate that part in a cell.", "known_error": "These weren't themselves checked against measurements. In 356 oxide cells both constants were a median 2% above those of a method in VASP, whose static constant erred by about 25% against measured oxides. That one was 1.6 to 1.8 times too high for five of nine films with much La or Zr, and only 0.4 to 0.6 of the four highest measured constants, those of Nb₂O₅, SrTa₂O₆, LaLuO₃ and a bismuth borate.", "electronic_dielectric_constant": 4.11, "static_dielectric_constant": 19.4, "mean_born_charges_e": {"Hf": 4.74, "Mg": 2.12, "N": -2.84, "O": -2.39, "Sr": 2.6}}, "run_times": ["r²SCAN+rVV10 relaxation, perturbation theory with a field and Allen–Feldman sums in our DFT code (102 atoms): 836 s on 16 vCPUs (AMD EPYC)."]}